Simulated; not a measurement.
{"formula": "KAg2IrF8", "space_group": "P2/m", "property": "magnetic ground state among collinear orders", "method": {"name": "r²SCAN", "program": "The DFT code, and the DFT code for spin–orbit coupling, in r²SCAN's locally collinear form", "known_error": "On oxides and halides that come out as metals without a U in our tests, it told rightly whether a magnet has a net moment or is an antiferromagnet in 25 of 44, and gave moments to 32 of 38 that have no magnetic order. Its competing phases and elements may have used any of our builds. Put on one zero, their energies agreed within 0.13 meV per atom in nine of ten, but about one magnetic run in fifty ended in another state."}, "notes": ["The moments are spins alone, and a site's is that within a sphere whose radius is about 0.4 of its atom's shortest bond. That holds only a third to three quarters of a 4d or 5d ion's spin.", "A label such as F1 counts that element's sites, in the structure's order.", "The values with spin–orbit coupling rest on a further run, with no atom moved and the spins started along c. All the others leave it out.", "Without a U, r²SCAN can turn an insulating oxide or halide with moments into a metal.", "The magnetic orders were compared without spin–orbit coupling, which is strong on Ir, and can change which is lowest.", "r²SCAN can give a metal moments that are too large, or that the real one lacks, and can choose the wrong order."], "caution": "Some of these results are doubtful; see the notes after them.", "values": {"magnetic_order": "ferromagnetic", "kind_of_order_is_decided_in_this_method": true, "net_moment_μB_per_formula_unit": 2.0, "magnetisation_T": 0.13, "site_moments_μB": {"Ag": 0.26, "Ir": 0.57, "F1": 0.13, "F2": 0.04, "F3": 0.07}, "spin_polarisation_at_fermi_level_percent": -100, "whole_band_gap_of_the_insulating_spin_eV": 2.9, "with_spin_orbit": {"sizes_of_spin_moments_μB": {"Ag": 0.26, "Ir": 0.3}, "net_spin_moment_μB_per_formula_unit": 1.45}, "without_it_on_the_same_k_points": {"sizes_of_spin_moments_μB": {"Ag": 0.26, "Ir": 0.57}, "net_spin_moment_μB_per_formula_unit": 2.0}, "list_of_orders": [{"order": "parallel spins", "energy_meV_per_magnetic_atom": 0}, {"order": "spins opposed in none of the Ag–Ag pairs at 3.60 Å, half of the Ag–Ir pairs at 3.76 Å, half at 4.23 Å and all of the Ag–Ag pairs at 4.54 Å", "energy_meV_per_magnetic_atom": 4.9}, {"order": "spins opposed in none of the Ag–Ag pairs at 3.60 Å, half of the Ag–Ir pairs at 3.76 Å, half at 4.23 Å and none of the Ag–Ag pairs at 4.54 Å", "energy_meV_per_magnetic_atom": 6.2}, {"order": "Ag opposed to Ir (spins opposed in none of the Ag–Ag pairs at 3.60 Å, all of the Ag–Ir pairs at 3.76 Å and all at 4.23 Å)", "energy_meV_per_magnetic_atom": 35}, {"order": "spins opposed in all of the Ag–Ag pairs at 3.60 Å, none of the Ag–Ir pairs at 3.76 Å and none at 4.23 Å", "energy_meV_per_magnetic_atom": 58}]}, "structure": {"cell": {"a": 4.544, "b": 7.393, "c": 5.38, "beta": 98.87}, "sites": [["K", "1a", 0, 0, 0], ["Ag", "2l", 0.5, 0.2437, 0.5], ["Ir", "1b", 0, 0.5, 0], ["F", "2m", 0.4766, 0, 0.7318], ["F", "2n", 0.3827, 0.5, 0.2324], ["F", "4o", 0.0946, 0.3127, 0.7779]], "relaxed_in": "r²SCAN", "starting_structure": "a calculated one from the Alexandria database"}, "ground_state": {"method": "r²SCAN", "program": "The DFT code, and the DFT code for spin–orbit coupling, in r²SCAN's locally collinear form", "energy_above_hull_meV_per_atom": 51}, "notes_on_the_results": {"notes": ["By their coarse meshes of k-points, the list's energies can be several meV off.", "The polarisation is averaged over about 0.1 eV, and is negative since it favours the minority spin.", "This is the lowest state found from 20 collinear starts. The list's distances and energies, per Ir, are from rougher runs with fewer k-points, on the structure relaxed from parallel spins. With the two compared states relaxed and with the full k-points, the best other state lies 4.5 meV per Ir higher. Most of the moment lies outside the spheres of the atoms that count as magnetic, so these energies aren't couplings between those atoms' spins. The list leaves out further states, from +8.1 up.", "It is a half-metal, with its gap in the majority spin.", "Spin–orbit coupling takes the ground state's density of states at the Fermi level from 0.13 to 0.16 per eV per atom.", "With the coupling, single spins ended up to 67° from their starting order and axis, so its changes include that.", "With spin–orbit coupling, Ir's spin density can point many ways within each atom, and r²SCAN has no unique form for that. The run with it takes the locally collinear form, which follows the spin's direction at each point. The gap and Ir's spin can depend strongly on that choice, and on the code. The projected form, which is the DFT code's default and takes only the spin along one axis, tends to give narrower gaps, and the multicollinear form wider ones. None is known to be the most accurate.", "The integral of the spin density's size, whatever its direction, is 2.00 μB per formula unit with the coupling and 2.16 without it."]}}